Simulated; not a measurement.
{"material": "amorphous Nb₀.₈Hf₀.₂O₂.₄ on GaN", "family": "amorphous insulators on GaN and silicon carbide", "design": {"channel": "GaN", "host": "Nb", "guest": "Hf", "share": 0.2, "nitrogen": 0}, "what": "one periodic stack of amorphous Nb₀.₈Hf₀.₂O₂.₄ and GaN(0001), with two interfaces", "formula": "Ga120Hf6Nb24H18N120O81", "method": "Quenched from the melt with the learned potential PET-MAD, and partly relaxed in r²SCAN with the channel's inner planes held. The barriers use this stack's line-up, HSE06 edges for the channel, and dielectric-dependent PBE0 edges for the vibrating glass. The channel is two mirrored halves, whose backs are capped with hydrogen and face each other across a gap.", "check_against_measurements": {"summary": "Barriers for holes were compared with 18 photoemission values from three groups, mostly of simple oxides on GaN. A change of insulator within one group's values was 0.63 eV off, against 1.03 eV for predicting no change, but among the metal oxides alone it was hardly better than predicting no change. Barriers for electrons failed the same check (1.6 eV off, no better than no change), and oxynitrides, the interface's own dipole and the other properties are unchecked.", "properties": {"barrier for holes": {"bar": "missed, with an error in a change of 0.63 eV, where 0.5 was allowed and predicting no change gives 1.03", "least_change_taken_as_resolved": "0.65 eV"}}, "failed": {"barrier for electrons": "an error in a change of 1.63 eV, against a bar of 0.50 and 1.60 for predicting no change"}}, "known_limit": "Against 12 measured cases on GaN and SiC, ten of this method's conduction edges were within about 0.8 eV, as often high as low. MgO's was about 3 eV too low, and that of an oxide of Al and Ti 1.5 eV too high. So a change in the barrier for electrons between insulators was no better than predicting none.", "caveats": ["By our own rule, a cell is partly crystallised if its cations' strongest Bragg peak is over half a perfect crystal's. Glassy ones have 0.15 to 0.4 of it, and some lie between.", "The hybrid's gaps of these glasses can miss those of real films by about 2 eV either way. Silica's is 9.9 eV against a measured 8.9 (Afanas'ev and Stesmans, 2000), and MgO's barriers on GaN are 2.3 eV for holes and 0.1 for electrons, against a measured 1.2 and 2.8 (Supardan and colleagues, 2019)."], "quench_ps": 13.8, "partly_crystallised": false, "strongest_bragg_peak_of_the_cations": 0.299, "barriers_ev": {"electrons": 0.823, "holes": 1.163}, "r2scan_gap_at_one_k_point_ev": 2.412, "largest_force_left_ev_angstrom": 0.078, "structure_from_learned_potential": {"lattice_angstrom": [[9.567, 5.524, 0.0], [-9.567, 5.524, 0.0], [0.0, 0.0, 47.918]], "sites_fractional": [["Ga", 0.9998, 0.4984, 0.584], ["Ga", 0.1708, 0.8355, 0.5838], ["Ga", 0.0015, 0.0007, 0.5856], ["Ga", 0.1694, 0.3373, 0.5877], ["Ga", 0.3331, 0.6683, 0.5863], ["Ga", 0.3359, 0.168, 0.5855], ["Ga", 0.5009, 0.4989, 0.5839], ["Ga", 0.6647, 0.8316, 0.5832], ["Ga", 0.5009, 0.0029, 0.5844], ["Ga", 0.6655, 0.3325, 0.5855], ["Ga", 0.8337, 0.6673, 0.5838], ["Ga", 0.832, 0.166, 0.5857], ["N", 0.1674, 0.666, 0.5715], ["N", 0.334, 0.0011, 0.5712], ["N", 0.1676, 0.1696, 0.5734], ["N", 0.3343, 0.5032, 0.5724], ["N", 0.4987, 0.8337, 0.5718], ["N", 0.501, 0.3337, 0.5711], ["N", 0.6674, 0.6659, 0.5715], ["N", 0.8342, 0.0001, 0.5716], ["N", 0.668, 0.1672, 0.5719], ["N", 0.8322, 0.4986, 0.5717], ["N", 0.0026, 0.8356, 0.5718], ["N", 0.0008, 0.3316, 0.573], ["Ga", 0.1673, 0.6666, 0.5311], ["Ga", 0.3335, 0.0005, 0.5309], ["Ga", 0.167, 0.1675, 0.5321], ["Ga", 0.333, 0.5005, 0.5317], ["Ga", 0.4992, 0.8331, 0.5312], ["Ga", 0.5002, 0.3331, 0.531], ["Ga", 0.6666, 0.6663, 0.5308], ["Ga", 0.8339, 0.0005, 0.5312], ["Ga", 0.6671, 0.1668, 0.5313], ["Ga", 0.8328, 0.4993, 0.5312], ["Ga", 0.0006, 0.8341, 0.5311], ["Ga", 0.0005, 0.3327, 0.5318], ["N", 0.0, 0.5, 0.518], ["N", 0.1667, 0.8333, 0.518], ["N", 0.0, 0.0, 0.518], ["N", 0.1667, 0.3333, 0.518], ["N", 0.3333, 0.6667, 0.518], ["N", 0.3333, 0.1667, 0.518], ["N", 0.5, 0.5, 0.518], ["N", 0.6667, 0.8333, 0.518], ["N", 0.5, 0.0, 0.518], ["N", 0.6667, 0.3333, 0.518], ["N", 0.8333, 0.6667, 0.518], ["N", 0.8333, 0.1667, 0.518], ["Ga", 0.0, 0.5, 0.4771], ["Ga", 0.1667, 0.8333, 0.4771], ["Ga", 0.0, 0.0, 0.4771], ["Ga", 0.1667, 0.3333, 0.4771], ["Ga", 0.3333, 0.6667, 0.4771], ["Ga", 0.3333, 0.1667, 0.4771], ["Ga", 0.5, 0.5, 0.4771], ["Ga", 0.6667, 0.8333, 0.4771], ["Ga", 0.5, 0.0, 0.4771], ["Ga", 0.6667, 0.3333, 0.4771], ["Ga", 0.8333, 0.6667, 0.4771], ["Ga", 0.8333, 0.1667, 0.4771], ["N", 0.1667, 0.6667, 0.4638], ["N", 0.3333, 1.0, 0.4638], ["N", 0.1667, 0.1667, 0.4638], ["N", 0.3333, 0.5, 0.4638], ["N", 0.5, 0.8333, 0.4638], ["N", 0.5, 0.3333, 0.4638], ["N", 0.6667, 0.6667, 0.4638], ["N", 0.8333, 1.0, 0.4638], ["N", 0.6667, 0.1667, 0.4638], ["N", 0.8333, 0.5, 0.4638], ["N", 0.0, 0.8333, 0.4638], ["N", 1.0, 0.3333, 0.4638], ["Ga", 0.1667, 0.6667, 0.4229], ["Ga", 0.3333, 1.0, 0.4229], ["Ga", 0.1667, 0.1667, 0.4229], ["Ga", 0.3333, 0.5, 0.4229], ["Ga", 0.5, 0.8333, 0.4229], ["Ga", 0.5, 0.3333, 0.4229], ["Ga", 0.6667, 0.6667, 0.4229], ["Ga", 0.8333, 1.0, 0.4229], ["Ga", 0.6667, 0.1667, 0.4229], ["Ga", 0.8333, 0.5, 0.4229], ["Ga", 0.0, 0.8333, 0.4229], ["Ga", 1.0, 0.3333, 0.4229], ["N", 0.0, 0.5, 0.4096], ["N", 0.1667, 0.8333, 0.4096], ["N", 0.0, 0.0, 0.4096], ["N", 0.1667, 0.3333, 0.4096], ["N", 0.3333, 0.6667, 0.4096], ["N", 0.3333, 0.1667, 0.4096], ["N", 0.5, 0.5, 0.4096], ["N", 0.6667, 0.8333, 0.4096], ["N", 0.5, 0.0, 0.4096], ["N", 0.6667, 0.3333, 0.4096], ["N", 0.8333, 0.6667, 0.4096], ["N", 0.8333, 0.1667, 0.4096], ["Ga", 0.0, 0.5, 0.3687], ["Ga", 0.1667, 0.8333, 0.3687], ["Ga", 0.0, 0.0, 0.3687], ["Ga", 0.1667, 0.3333, 0.3687], ["Ga", 0.3333, 0.6667, 0.3687], ["Ga", 0.3333, 0.1667, 0.3687], ["Ga", 0.5, 0.5, 0.3687], ["Ga", 0.6667, 0.8333, 0.3687], ["Ga", 0.5, 0.0, 0.3687], ["Ga", 0.6667, 0.3333, 0.3687], ["Ga", 0.8333, 0.6667, 0.3687], ["Ga", 0.8333, 0.1667, 0.3687], ["N", 0.1667, 0.6667, 0.3554], ["N", 0.3333, 1.0, 0.3554], ["N", 0.1667, 0.1667, 0.3554], ["N", 0.3333, 0.5, 0.3554], ["N", 0.5, 0.8333, 0.3554], ["N", 0.5, 0.3333, 0.3554], ["N", 0.6667, 0.6667, 0.3554], ["N", 0.8333, 1.0, 0.3554], ["N", 0.6667, 0.1667, 0.3554], ["N", 0.8333, 0.5, 0.3554], ["N", 0.0, 0.8333, 0.3554], ["N", 1.0, 0.3333, 0.3554], ["H", 0.3333, 1.0, 0.3341], ["H", 0.1667, 0.1667, 0.3341], ["H", 0.3333, 0.5, 0.3341], ["H", 0.5, 0.8333, 0.3341], ["H", 0.6667, 0.6667, 0.3341], ["H", 0.6667, 0.1667, 0.3341], ["H", 0.8333, 0.5, 0.3341], ["H", 0.0, 0.8333, 0.3341], ["H", 1.0, 0.3333, 0.3341], ["Ga", 0.9994, 0.5019, 0.0006], ["Ga", 0.1613, 0.8369, 0.0015], ["Ga", 0.9928, 0.0008, 0.0002], ["Ga", 0.1612, 0.3321, 0.9992], ["Ga", 0.3275, 0.6653, 0.0034], ["Ga", 0.3305, 0.1645, 0.9982], ["Ga", 0.4956, 0.498, 0.0007], ["Ga", 0.6641, 0.835, 0.0023], ["Ga", 0.4999, 0.0049, 0.0009], ["Ga", 0.6626, 0.3369, 0.9995], ["Ga", 0.8299, 0.6696, 0.0001], ["Ga", 0.8316, 0.1742, 0.9994], ["N", 0.1628, 0.6704, 0.0139], ["N", 0.3315, 0.0011, 0.0136], ["N", 0.1635, 0.1656, 0.012], ["N", 0.328, 0.4962, 0.014], ["N", 0.4966, 0.8355, 0.0138], ["N", 0.494, 0.3314, 0.0132], ["N", 0.6622, 0.6658, 0.014], ["N", 0.8283, 0.0052, 0.0134], ["N", 0.6661, 0.1726, 0.014], ["N", 0.8318, 0.5032, 0.0123], ["N", 0.9935, 0.8354, 0.0142], ["N", 0.9987, 0.3357, 0.0141], ["Ga", 0.1656, 0.6671, 0.0546], ["Ga", 0.3335, 0.0008, 0.0542], ["Ga", 0.1668, 0.1667, 0.0534], ["Ga", 0.3325, 0.4983, 0.0545], ["Ga", 0.5, 0.8343, 0.0546], ["Ga", 0.4991, 0.3325, 0.0539], ["Ga", 0.6663, 0.6661, 0.0545], ["Ga", 0.8332, 0.0015, 0.0542], ["Ga", 0.6674, 0.1679, 0.0542], ["Ga", 0.833, 0.5002, 0.0537], ["Ga", 0.9988, 0.8336, 0.0545], ["Ga", 1.0, 0.3333, 0.0542], ["N", 0.0, 0.5, 0.0676], ["N", 0.1667, 0.8333, 0.0676], ["N", 0.0, 0.0, 0.0676], ["N", 0.1667, 0.3333, 0.0676], ["N", 0.3333, 0.6667, 0.0676], ["N", 0.3333, 0.1667, 0.0676], ["N", 0.5, 0.5, 0.0676], ["N", 0.6667, 0.8333, 0.0676], ["N", 0.5, 0.0, 0.0676], ["N", 0.6667, 0.3333, 0.0676], ["N", 0.8333, 0.6667, 0.0676], ["N", 0.8333, 0.1667, 0.0676], ["Ga", 0.0, 0.5, 0.1084], ["Ga", 0.1667, 0.8333, 0.1084], ["Ga", 0.0, 0.0, 0.1084], ["Ga", 0.1667, 0.3333, 0.1084], ["Ga", 0.3333, 0.6667, 0.1084], ["Ga", 0.3333, 0.1667, 0.1084], ["Ga", 0.5, 0.5, 0.1084], ["Ga", 0.6667, 0.8333, 0.1084], ["Ga", 0.5, 0.0, 0.1084], ["Ga", 0.6667, 0.3333, 0.1084], ["Ga", 0.8333, 0.6667, 0.1084], ["Ga", 0.8333, 0.1667, 0.1084], ["N", 0.1667, 0.6667, 0.1218], ["N", 0.3333, 1.0, 0.1218], ["N", 0.1667, 0.1667, 0.1218], ["N", 0.3333, 0.5, 0.1218], ["N", 0.5, 0.8333, 0.1218], ["N", 0.5, 0.3333, 0.1218], ["N", 0.6667, 0.6667, 0.1218], ["N", 0.8333, 1.0, 0.1218], ["N", 0.6667, 0.1667, 0.1218], ["N", 0.8333, 0.5, 0.1218], ["N", 0.0, 0.8333, 0.1218], ["N", 1.0, 0.3333, 0.1218], ["Ga", 0.1667, 0.6667, 0.1626], ["Ga", 0.3333, 1.0, 0.1626], ["Ga", 0.1667, 0.1667, 0.1626], ["Ga", 0.3333, 0.5, 0.1626], ["Ga", 0.5, 0.8333, 0.1626], ["Ga", 0.5, 0.3333, 0.1626], ["Ga", 0.6667, 0.6667, 0.1626], ["Ga", 0.8333, 1.0, 0.1626], ["Ga", 0.6667, 0.1667, 0.1626], ["Ga", 0.8333, 0.5, 0.1626], ["Ga", 0.0, 0.8333, 0.1626], ["Ga", 1.0, 0.3333, 0.1626], ["N", 0.0, 0.5, 0.176], ["N", 0.1667, 0.8333, 0.176], ["N", 0.0, 0.0, 0.176], ["N", 0.1667, 0.3333, 0.176], ["N", 0.3333, 0.6667, 0.176], ["N", 0.3333, 0.1667, 0.176], ["N", 0.5, 0.5, 0.176], ["N", 0.6667, 0.8333, 0.176], ["N", 0.5, 0.0, 0.176], ["N", 0.6667, 0.3333, 0.176], ["N", 0.8333, 0.6667, 0.176], ["N", 0.8333, 0.1667, 0.176], ["Ga", 0.0, 0.5, 0.2168], ["Ga", 0.1667, 0.8333, 0.2168], ["Ga", 0.0, 0.0, 0.2168], ["Ga", 0.1667, 0.3333, 0.2168], ["Ga", 0.3333, 0.6667, 0.2168], ["Ga", 0.3333, 0.1667, 0.2168], ["Ga", 0.5, 0.5, 0.2168], ["Ga", 0.6667, 0.8333, 0.2168], ["Ga", 0.5, 0.0, 0.2168], ["Ga", 0.6667, 0.3333, 0.2168], ["Ga", 0.8333, 0.6667, 0.2168], ["Ga", 0.8333, 0.1667, 0.2168], ["N", 0.1667, 0.6667, 0.2302], ["N", 0.3333, 1.0, 0.2302], ["N", 0.1667, 0.1667, 0.2302], ["N", 0.3333, 0.5, 0.2302], ["N", 0.5, 0.8333, 0.2302], ["N", 0.5, 0.3333, 0.2302], ["N", 0.6667, 0.6667, 0.2302], ["N", 0.8333, 1.0, 0.2302], ["N", 0.6667, 0.1667, 0.2302], ["N", 0.8333, 0.5, 0.2302], ["N", 0.0, 0.8333, 0.2302], ["N", 1.0, 0.3333, 0.2302], ["H", 0.3333, 1.0, 0.2514], ["H", 0.1667, 0.1667, 0.2514], ["H", 0.3333, 0.5, 0.2514], ["H", 0.5, 0.8333, 0.2514], ["H", 0.6667, 0.6667, 0.2514], ["H", 0.6667, 0.1667, 0.2514], ["H", 0.8333, 0.5, 0.2514], ["H", 0.0, 0.8333, 0.2514], ["H", 1.0, 0.3333, 0.2514], ["O", 0.7132, 0.4013, 0.8653], ["Nb", 0.3278, 0.6712, 0.8061], ["O", 0.1987, 0.3781, 0.6255], ["O", 0.0286, 0.5047, 0.9623], ["O", 0.6514, 0.8128, 0.9631], ["O", 0.8754, 0.5914, 0.7345], ["O", 0.597, 0.6249, 0.8556], ["O", 0.349, 0.132, 0.7172], ["O", 0.3995, 0.5574, 0.8115], ["O", 0.86, 0.6746, 0.6221], ["O", 0.7472, 0.5441, 0.795], ["Nb", 0.8734, 0.5107, 0.8937], ["O", 0.5928, 0.1886, 0.748], ["Nb", 0.2907, 0.9486, 0.7115], ["O", 0.2019, 0.1417, 0.9119], ["O", 0.1895, 0.6756, 0.7778], ["Nb", 0.8523, 0.8366, 0.9383], ["O", 0.8348, 0.2198, 0.9615], ["O", 0.2953, 0.9173, 0.9152], ["O", 0.7766, 0.9385, 0.6765], ["O", 0.325, 0.1482, 0.9595], ["O", 0.1509, 0.28, 0.8607], ["Nb", 0.5643, 0.0125, 0.8413], ["O", 0.1452, 0.0029, 0.8602], ["O", 0.4863, 0.9954, 0.6229], ["O", 0.4653, 0.7894, 0.7758], ["O", 0.7102, 0.992, 0.761], ["Nb", 0.7343, 0.5809, 0.758], ["O", 0.6084, 0.4388, 0.7284], ["O", 0.1448, 0.8641, 0.9643], ["Hf", 0.7886, 0.5398, 0.6961], ["O", 0.5301, 0.0413, 0.9633], ["O", 0.3462, 0.2972, 0.6657], ["O", 0.732, 0.5334, 0.9135], ["O", 0.846, 0.357, 0.9181], ["O", 0.9783, 0.9906, 0.6243], ["O", 0.258, 0.8638, 0.6753], ["O", 0.3337, 0.6449, 0.9652], ["O", 0.9043, 0.9837, 0.868], ["O", 0.6127, 0.4154, 0.6728], ["Hf", 0.2405, 0.7197, 0.9025], ["O", 0.066, 0.8161, 0.8089], ["O", 0.5813, 0.7647, 0.726], ["O", 0.0027, 0.5172, 0.6225], ["O", 0.1743, 0.82, 0.623], ["Hf", 0.5889, 0.5684, 0.8134], ["O", 0.5106, 0.8561, 0.671], ["O", 0.5037, 0.1387, 0.6777], ["O", 0.9476, 0.9869, 0.9621], ["O", 0.4377, 0.7624, 0.9168], ["Nb", 0.1646, 0.8253, 0.7752], ["Nb", 0.608, 0.7557, 0.6898], ["O", 0.5961, 0.8797, 0.8676], ["Nb", 0.8192, 0.984, 0.6393], ["Nb", 0.5269, 0.2991, 0.8615], ["O", 0.7481, 0.128, 0.8581], ["Nb", 0.3597, 0.4463, 0.6483], ["O", 0.3389, 0.6238, 0.8722], ["O", 0.1352, 0.8559, 0.737], ["O", 0.7531, 0.3379, 0.7028], ["O", 0.6442, 0.3408, 0.9612], ["Nb", 0.5726, 0.2605, 0.7147], ["O", 0.8231, 0.6925, 0.9616], ["O", 0.6527, 0.3133, 0.6233], ["Hf", 0.5491, 0.4035, 0.9286], ["O", 0.3376, 0.9665, 0.7812], ["O", 0.3378, 0.6912, 0.6253], ["O", 0.4971, 0.3671, 0.8287], ["O", 0.6719, 0.8337, 0.6218], ["O", 0.5625, 0.5843, 0.7699], ["O", 0.7271, 0.6826, 0.6899], ["O", 0.9156, 0.6887, 0.8644], ["O", 0.1626, 0.5422, 0.8253], ["O", 0.5564, 0.2284, 0.9145], ["Nb", 0.0201, 0.3712, 0.9389], ["O", 0.6074, 0.0758, 0.8059], ["O", 0.3609, 0.1679, 0.6226], ["O", 0.9703, 0.6329, 0.6757], ["O", 0.8085, 0.7771, 0.7557], ["O", 0.0376, 0.6484, 0.9108], ["Nb", 0.2085, 0.9937, 0.9356], ["O", 0.9694, 0.4522, 0.868], ["Nb", 0.0072, 0.6694, 0.6384], ["Nb", 0.656, 0.1808, 0.9396], ["O", 0.6815, 0.7848, 0.8061], ["O", 0.4994, 0.4874, 0.6224], ["O", 0.1501, 0.4872, 0.9094], ["O", 0.4475, 0.348, 0.8894], ["O", 0.8238, 0.141, 0.6241], ["Nb", 0.0864, 0.1185, 0.8819], ["O", 0.4388, 0.5934, 0.6753], ["O", 0.0107, 0.8882, 0.9171], ["O", 0.6776, 0.055, 0.9161], ["O", 0.4237, 0.9261, 0.7284], ["O", 0.4729, 0.1002, 0.8555], ["Nb", 0.5309, 0.6927, 0.8818], ["O", 0.4942, 0.5044, 0.9617], ["O", 0.5038, 0.5707, 0.9136], ["O", 0.2011, 0.7689, 0.8647], ["O", 0.1243, 0.3183, 0.961], ["Hf", 0.1439, 0.4564, 0.8623], ["Nb", 0.0765, 0.8172, 0.8494], ["Nb", 0.3822, 0.8509, 0.647], ["O", 0.722, 0.8316, 0.9085], ["Nb", 0.7807, 0.0313, 0.8872], ["O", 0.9592, 0.1684, 0.9048], ["Nb", 0.6578, 0.8061, 0.7685], ["Nb", 0.4875, 0.6758, 0.9455], ["O", 0.4104, 0.8289, 0.829], ["Nb", 0.5078, 0.2583, 0.6492], ["Hf", 0.5385, 0.0055, 0.766]]}, "structure_after_r2scan": {"lattice_angstrom": [[9.567, 5.524, 0.0], [-9.567, 5.524, 0.0], [0.0, 0.0, 47.918]], "sites_fractional": [["Ga", 0.0025, 0.4992, 0.5845], ["Ga", 0.1733, 0.8354, 0.5841], ["Ga", 0.0039, 0.0007, 0.5856], ["Ga", 0.1722, 0.3376, 0.5878], ["Ga", 0.3362, 0.6681, 0.5863], ["Ga", 0.3379, 0.1668, 0.5852], ["Ga", 0.5036, 0.4986, 0.5841], ["Ga", 0.6678, 0.8316, 0.5834], ["Ga", 0.5028, 0.0017, 0.5843], ["Ga", 0.668, 0.3326, 0.5851], ["Ga", 0.8378, 0.6676, 0.5848], ["Ga", 0.834, 0.1654, 0.5865], ["N", 0.1702, 0.6658, 0.5716], ["N", 0.3364, 0.0005, 0.571], ["N", 0.1701, 0.1697, 0.5734], ["N", 0.3373, 0.5029, 0.5725], ["N", 0.5016, 0.8331, 0.5717], ["N", 0.503, 0.3334, 0.571], ["N", 0.6708, 0.6657, 0.5719], ["N", 0.8365, 0.0004, 0.5717], ["N", 0.6706, 0.167, 0.572], ["N", 0.8354, 0.4995, 0.5719], ["N", 0.005, 0.8355, 0.5719], ["N", 0.0028, 0.3318, 0.5734], ["Ga", 0.1675, 0.6666, 0.5312], ["Ga", 0.3337, 0.0003, 0.5309], ["Ga", 0.1672, 0.1676, 0.5321], ["Ga", 0.3334, 0.5004, 0.5317], ["Ga", 0.4995, 0.833, 0.5312], ["Ga", 0.5004, 0.3331, 0.531], ["Ga", 0.6673, 0.6663, 0.5311], ["Ga", 0.8341, 0.0007, 0.5314], ["Ga", 0.6675, 0.1668, 0.5314], ["Ga", 0.8333, 0.4997, 0.5313], ["Ga", 0.0007, 0.834, 0.5313], ["Ga", 0.0005, 0.3326, 0.5321], ["N", 0.0, 0.5, 0.518], ["N", 0.1667, 0.8333, 0.518], ["N", 0.0, 0.0, 0.518], ["N", 0.1667, 0.3333, 0.518], ["N", 0.3333, 0.6667, 0.518], ["N", 0.3333, 0.1667, 0.518], ["N", 0.5, 0.5, 0.518], ["N", 0.6667, 0.8333, 0.518], ["N", 0.5, 0.0, 0.518], ["N", 0.6667, 0.3333, 0.518], ["N", 0.8333, 0.6667, 0.518], ["N", 0.8333, 0.1667, 0.518], ["Ga", 0.0, 0.5, 0.4771], ["Ga", 0.1667, 0.8333, 0.4771], ["Ga", 0.0, 0.0, 0.4771], ["Ga", 0.1667, 0.3333, 0.4771], ["Ga", 0.3333, 0.6667, 0.4771], ["Ga", 0.3333, 0.1667, 0.4771], ["Ga", 0.5, 0.5, 0.4771], ["Ga", 0.6667, 0.8333, 0.4771], ["Ga", 0.5, 0.0, 0.4771], ["Ga", 0.6667, 0.3333, 0.4771], ["Ga", 0.8333, 0.6667, 0.4771], ["Ga", 0.8333, 0.1667, 0.4771], ["N", 0.1667, 0.6667, 0.4638], ["N", 0.3333, 1.0, 0.4638], ["N", 0.1667, 0.1667, 0.4638], ["N", 0.3333, 0.5, 0.4638], ["N", 0.5, 0.8333, 0.4638], ["N", 0.5, 0.3333, 0.4638], ["N", 0.6667, 0.6667, 0.4638], ["N", 0.8333, 1.0, 0.4638], ["N", 0.6667, 0.1667, 0.4638], ["N", 0.8333, 0.5, 0.4638], ["N", 0.0, 0.8333, 0.4638], ["N", 1.0, 0.3333, 0.4638], ["Ga", 0.1667, 0.6667, 0.4229], ["Ga", 0.3333, 1.0, 0.4229], ["Ga", 0.1667, 0.1667, 0.4229], ["Ga", 0.3333, 0.5, 0.4229], ["Ga", 0.5, 0.8333, 0.4229], ["Ga", 0.5, 0.3333, 0.4229], ["Ga", 0.6667, 0.6667, 0.4229], ["Ga", 0.8333, 1.0, 0.4229], ["Ga", 0.6667, 0.1667, 0.4229], ["Ga", 0.8333, 0.5, 0.4229], ["Ga", 0.0, 0.8333, 0.4229], ["Ga", 1.0, 0.3333, 0.4229], ["N", 0.0, 0.5, 0.4096], ["N", 0.1667, 0.8333, 0.4096], ["N", 0.0, 0.0, 0.4096], ["N", 0.1667, 0.3333, 0.4096], ["N", 0.3333, 0.6667, 0.4096], ["N", 0.3333, 0.1667, 0.4096], ["N", 0.5, 0.5, 0.4096], ["N", 0.6667, 0.8333, 0.4096], ["N", 0.5, 0.0, 0.4096], ["N", 0.6667, 0.3333, 0.4096], ["N", 0.8333, 0.6667, 0.4096], ["N", 0.8333, 0.1667, 0.4096], ["Ga", 0.0, 0.5, 0.3687], ["Ga", 0.1667, 0.8333, 0.3687], ["Ga", 0.0, 0.0, 0.3687], ["Ga", 0.1667, 0.3333, 0.3687], ["Ga", 0.3333, 0.6667, 0.3687], ["Ga", 0.3333, 0.1667, 0.3687], ["Ga", 0.5, 0.5, 0.3687], ["Ga", 0.6667, 0.8333, 0.3687], ["Ga", 0.5, 0.0, 0.3687], ["Ga", 0.6667, 0.3333, 0.3687], ["Ga", 0.8333, 0.6667, 0.3687], ["Ga", 0.8333, 0.1667, 0.3687], ["N", 0.1667, 0.6667, 0.3554], ["N", 0.3333, 1.0, 0.3554], ["N", 0.1667, 0.1667, 0.3554], ["N", 0.3333, 0.5, 0.3554], ["N", 0.5, 0.8333, 0.3554], ["N", 0.5, 0.3333, 0.3554], ["N", 0.6667, 0.6667, 0.3554], ["N", 0.8333, 1.0, 0.3554], ["N", 0.6667, 0.1667, 0.3554], ["N", 0.8333, 0.5, 0.3554], ["N", 0.0, 0.8333, 0.3554], ["N", 1.0, 0.3333, 0.3554], ["H", 0.3333, 1.0, 0.3341], ["H", 0.1667, 0.1667, 0.3341], ["H", 0.3333, 0.5, 0.3341], ["H", 0.5, 0.8333, 0.3341], ["H", 0.6667, 0.6667, 0.3341], ["H", 0.6667, 0.1667, 0.3341], ["H", 0.8333, 0.5, 0.3341], ["H", 0.0, 0.8333, 0.3341], ["H", 1.0, 0.3333, 0.3341], ["Ga", 0.0, 0.5008, 0.001], ["Ga", 0.1621, 0.8359, 0.0016], ["Ga", 0.9934, 0.999, 0.0003], ["Ga", 0.1613, 0.3301, 0.9994], ["Ga", 0.3293, 0.664, 0.0029], ["Ga", 0.3315, 0.1628, 0.9976], ["Ga", 0.496, 0.4963, 0.001], ["Ga", 0.6643, 0.8331, 0.0021], ["Ga", 0.5011, 0.0029, 0.0006], ["Ga", 0.6627, 0.3336, 0.9989], ["Ga", 0.8303, 0.6678, 0.0001], ["Ga", 0.8318, 0.1715, 0.9997], ["N", 0.1646, 0.6695, 0.0137], ["N", 0.333, 0.0002, 0.0134], ["N", 0.1647, 0.1639, 0.012], ["N", 0.3282, 0.4947, 0.014], ["N", 0.4975, 0.8339, 0.0139], ["N", 0.4948, 0.3294, 0.013], ["N", 0.663, 0.6645, 0.0141], ["N", 0.8288, 0.0031, 0.0135], ["N", 0.6665, 0.1707, 0.0139], ["N", 0.8316, 0.501, 0.0123], ["N", 0.994, 0.8337, 0.0143], ["N", 0.9989, 0.3342, 0.0142], ["Ga", 0.1661, 0.6672, 0.0546], ["Ga", 0.3338, 0.0009, 0.054], ["Ga", 0.1671, 0.1665, 0.0533], ["Ga", 0.3324, 0.4982, 0.0544], ["Ga", 0.5, 0.8342, 0.0545], ["Ga", 0.4991, 0.3321, 0.0537], ["Ga", 0.6664, 0.6661, 0.0545], ["Ga", 0.8331, 0.0012, 0.0542], ["Ga", 0.6672, 0.1677, 0.0541], ["Ga", 0.8326, 0.4998, 0.0536], ["Ga", 0.9987, 0.8334, 0.0545], ["Ga", 1.0, 0.3331, 0.0543], ["N", 0.0, 0.5, 0.0676], ["N", 0.1667, 0.8333, 0.0676], ["N", 0.0, 0.0, 0.0676], ["N", 0.1667, 0.3333, 0.0676], ["N", 0.3333, 0.6667, 0.0676], ["N", 0.3333, 0.1667, 0.0676], ["N", 0.5, 0.5, 0.0676], ["N", 0.6667, 0.8333, 0.0676], ["N", 0.5, 0.0, 0.0676], ["N", 0.6667, 0.3333, 0.0676], ["N", 0.8333, 0.6667, 0.0676], ["N", 0.8333, 0.1667, 0.0676], ["Ga", 0.0, 0.5, 0.1084], ["Ga", 0.1667, 0.8333, 0.1084], ["Ga", 0.0, 0.0, 0.1084], ["Ga", 0.1667, 0.3333, 0.1084], ["Ga", 0.3333, 0.6667, 0.1084], ["Ga", 0.3333, 0.1667, 0.1084], ["Ga", 0.5, 0.5, 0.1084], ["Ga", 0.6667, 0.8333, 0.1084], ["Ga", 0.5, 0.0, 0.1084], ["Ga", 0.6667, 0.3333, 0.1084], ["Ga", 0.8333, 0.6667, 0.1084], ["Ga", 0.8333, 0.1667, 0.1084], ["N", 0.1667, 0.6667, 0.1218], ["N", 0.3333, 1.0, 0.1218], ["N", 0.1667, 0.1667, 0.1218], ["N", 0.3333, 0.5, 0.1218], ["N", 0.5, 0.8333, 0.1218], ["N", 0.5, 0.3333, 0.1218], ["N", 0.6667, 0.6667, 0.1218], ["N", 0.8333, 1.0, 0.1218], ["N", 0.6667, 0.1667, 0.1218], ["N", 0.8333, 0.5, 0.1218], ["N", 0.0, 0.8333, 0.1218], ["N", 1.0, 0.3333, 0.1218], ["Ga", 0.1667, 0.6667, 0.1626], ["Ga", 0.3333, 1.0, 0.1626], ["Ga", 0.1667, 0.1667, 0.1626], ["Ga", 0.3333, 0.5, 0.1626], ["Ga", 0.5, 0.8333, 0.1626], ["Ga", 0.5, 0.3333, 0.1626], ["Ga", 0.6667, 0.6667, 0.1626], ["Ga", 0.8333, 1.0, 0.1626], ["Ga", 0.6667, 0.1667, 0.1626], ["Ga", 0.8333, 0.5, 0.1626], ["Ga", 0.0, 0.8333, 0.1626], ["Ga", 1.0, 0.3333, 0.1626], ["N", 0.0, 0.5, 0.176], ["N", 0.1667, 0.8333, 0.176], ["N", 0.0, 0.0, 0.176], ["N", 0.1667, 0.3333, 0.176], ["N", 0.3333, 0.6667, 0.176], ["N", 0.3333, 0.1667, 0.176], ["N", 0.5, 0.5, 0.176], ["N", 0.6667, 0.8333, 0.176], ["N", 0.5, 0.0, 0.176], ["N", 0.6667, 0.3333, 0.176], ["N", 0.8333, 0.6667, 0.176], ["N", 0.8333, 0.1667, 0.176], ["Ga", 0.0, 0.5, 0.2168], ["Ga", 0.1667, 0.8333, 0.2168], ["Ga", 0.0, 0.0, 0.2168], ["Ga", 0.1667, 0.3333, 0.2168], ["Ga", 0.3333, 0.6667, 0.2168], ["Ga", 0.3333, 0.1667, 0.2168], ["Ga", 0.5, 0.5, 0.2168], ["Ga", 0.6667, 0.8333, 0.2168], ["Ga", 0.5, 0.0, 0.2168], ["Ga", 0.6667, 0.3333, 0.2168], ["Ga", 0.8333, 0.6667, 0.2168], ["Ga", 0.8333, 0.1667, 0.2168], ["N", 0.1667, 0.6667, 0.2302], ["N", 0.3333, 1.0, 0.2302], ["N", 0.1667, 0.1667, 0.2302], ["N", 0.3333, 0.5, 0.2302], ["N", 0.5, 0.8333, 0.2302], ["N", 0.5, 0.3333, 0.2302], ["N", 0.6667, 0.6667, 0.2302], ["N", 0.8333, 1.0, 0.2302], ["N", 0.6667, 0.1667, 0.2302], ["N", 0.8333, 0.5, 0.2302], ["N", 0.0, 0.8333, 0.2302], ["N", 1.0, 0.3333, 0.2302], ["H", 0.3333, 1.0, 0.2514], ["H", 0.1667, 0.1667, 0.2514], ["H", 0.3333, 0.5, 0.2514], ["H", 0.5, 0.8333, 0.2514], ["H", 0.6667, 0.6667, 0.2514], ["H", 0.6667, 0.1667, 0.2514], ["H", 0.8333, 0.5, 0.2514], ["H", 0.0, 0.8333, 0.2514], ["H", 1.0, 0.3333, 0.2514], ["O", 0.7033, 0.375, 0.8661], ["Nb", 0.317, 0.637, 0.8051], ["O", 0.2048, 0.3746, 0.6256], ["O", 0.0279, 0.5031, 0.9628], ["O", 0.6536, 0.8075, 0.9632], ["O", 0.8741, 0.5622, 0.7369], ["O", 0.5817, 0.5898, 0.8553], ["O", 0.3581, 0.0944, 0.7151], ["O", 0.3827, 0.5171, 0.8106], ["O", 0.8719, 0.6768, 0.6231], ["O", 0.7294, 0.4989, 0.7964], ["Nb", 0.8672, 0.4966, 0.8931], ["O", 0.5992, 0.1349, 0.7418], ["Nb", 0.2766, 0.9086, 0.7119], ["O", 0.2053, 0.1277, 0.9106], ["O", 0.1809, 0.6427, 0.7768], ["Nb", 0.8552, 0.8334, 0.9388], ["O", 0.8356, 0.2103, 0.9617], ["O", 0.2917, 0.8977, 0.9155], ["O", 0.7898, 0.9245, 0.677], ["O", 0.3303, 0.1458, 0.9588], ["O", 0.1379, 0.2529, 0.8601], ["Nb", 0.5535, 0.9815, 0.8401], ["O", 0.1381, 0.976, 0.8602], ["O", 0.4938, 0.9916, 0.6225], ["O", 0.4582, 0.7501, 0.7753], ["O", 0.7062, 0.9576, 0.7653], ["Nb", 0.7227, 0.5376, 0.7593], ["O", 0.6086, 0.3949, 0.7302], ["O", 0.1455, 0.8627, 0.9645], ["Hf", 0.7979, 0.5225, 0.6976], ["O", 0.534, 0.0308, 0.963], ["O", 0.3585, 0.2954, 0.6651], ["O", 0.7246, 0.5107, 0.9139], ["O", 0.8427, 0.3408, 0.9186], ["O", 0.9831, 0.9906, 0.6242], ["O", 0.2587, 0.8362, 0.6745], ["O", 0.3409, 0.6439, 0.965], ["O", 0.8974, 0.9565, 0.8667], ["O", 0.6192, 0.3948, 0.6755], ["Hf", 0.234, 0.7002, 0.9025], ["O", 0.0599, 0.784, 0.809], ["O", 0.5915, 0.7542, 0.7264], ["O", 0.0101, 0.5197, 0.623], ["O", 0.1825, 0.8216, 0.6228], ["Hf", 0.5698, 0.5248, 0.8136], ["O", 0.5272, 0.853, 0.6708], ["O", 0.5194, 0.1252, 0.6738], ["O", 0.9483, 0.9836, 0.9626], ["O", 0.4335, 0.7427, 0.9153], ["Nb", 0.1539, 0.7915, 0.7747], ["Nb", 0.6205, 0.7449, 0.6904], ["O", 0.5874, 0.8495, 0.8673], ["Nb", 0.8247, 0.981, 0.6398], ["Nb", 0.5171, 0.2666, 0.8637], ["O", 0.7402, 0.0943, 0.8559], ["Nb", 0.3656, 0.4434, 0.6483], ["O", 0.3268, 0.5938, 0.8716], ["O", 0.1209, 0.8297, 0.7374], ["O", 0.7726, 0.3211, 0.7019], ["O", 0.6418, 0.3274, 0.9608], ["Nb", 0.5884, 0.2299, 0.7111], ["O", 0.8248, 0.6876, 0.9616], ["O", 0.6599, 0.3186, 0.6229], ["Hf", 0.5403, 0.3847, 0.9291], ["O", 0.328, 0.931, 0.781], ["O", 0.3483, 0.6878, 0.6254], ["O", 0.4816, 0.3265, 0.8304], ["O", 0.6794, 0.832, 0.6219], ["O", 0.553, 0.5473, 0.7698], ["O", 0.7294, 0.6605, 0.6927], ["O", 0.9091, 0.6651, 0.8651], ["O", 0.1517, 0.5159, 0.8253], ["O", 0.549, 0.2088, 0.914], ["Nb", 0.0161, 0.3666, 0.94], ["O", 0.5871, 0.0466, 0.8048], ["O", 0.3663, 0.1638, 0.6221], ["O", 0.9758, 0.6282, 0.6769], ["O", 0.8015, 0.7378, 0.7578], ["O", 0.0318, 0.6297, 0.9113], ["Nb", 0.2139, 0.9863, 0.9348], ["O", 0.9593, 0.4297, 0.8686], ["Nb", 0.0191, 0.6723, 0.6396], ["Nb", 0.6574, 0.1674, 0.9382], ["O", 0.6721, 0.7425, 0.8075], ["O", 0.5057, 0.4857, 0.6227], ["O", 0.1429, 0.4683, 0.9095], ["O", 0.4422, 0.3304, 0.89], ["O", 0.8264, 0.1377, 0.6249], ["Nb", 0.0791, 0.0939, 0.8816], ["O", 0.4483, 0.5887, 0.6755], ["O", 0.0131, 0.8818, 0.9173], ["O", 0.6782, 0.0442, 0.9144], ["O", 0.3972, 0.8703, 0.7295], ["O", 0.466, 0.0673, 0.8571], ["Nb", 0.5158, 0.6611, 0.8807], ["O", 0.4957, 0.4986, 0.9621], ["O", 0.499, 0.5532, 0.9139], ["O", 0.1951, 0.745, 0.8645], ["O", 0.1244, 0.3148, 0.9615], ["Hf", 0.1311, 0.4297, 0.862], ["Nb", 0.07, 0.7924, 0.849], ["Nb", 0.3978, 0.8473, 0.6473], ["O", 0.7184, 0.8142, 0.9096], ["Nb", 0.7724, 0.0003, 0.8857], ["O", 0.9505, 0.1321, 0.9045], ["Nb", 0.6553, 0.771, 0.77], ["Nb", 0.4921, 0.669, 0.9449], ["O", 0.404, 0.7943, 0.8282], ["Nb", 0.5134, 0.2524, 0.6484], ["Hf", 0.5278, 0.9634, 0.7652]]}, "definitions": "The barrier for holes is the channel's valence edge less the insulator's, and that for electrons is the insulator's conduction edge less the channel's. By our own rule, the glass's valence edge passes over one filled level for every 20 anions, which in oxides usually puts it 0.2 to 0.7 eV under the highest, and with nitrogen can put it further. Its conduction edge passes over up to as many empty levels that are spread over fewer than ten atoms.", "run_times": ["r²SCAN and HSE06 on the channel's crystal (4 atoms): 11 s on 16 vCPUs (Intel Xeon).", "melt, quench and vibrations of the glass with PET-MAD, 6 runs (102 atoms): 2,470 to 2,648 s each on 4 vCPUs (AMD EPYC).", "r²SCAN relaxation of the glass in the DFT code, 6 runs (102 atoms): 309 to 752 s each on 16 vCPUs (AMD EPYC, Intel Xeon).", "levels of the glass in the DFT code, once with HSE06 and twice with dielectric-dependent PBE0, 6 runs (102 atoms): 361 to 757 s each on 16 vCPUs (AMD EPYC, Intel Xeon).", "melt and quench of the insulator on the channel with PET-MAD, 10 runs (279 atoms): 1,127 to 3,699 s each on 16 vCPUs (AMD EPYC).", "r²SCAN relaxation of the stack in the DFT code, 10 runs (369 atoms): 445 to 781 s each on 16 vCPUs (AMD EPYC, Intel Xeon)."]}